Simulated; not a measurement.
{"formula": "Rb2AuF", "space_group": "Pnma", "property": "Mössbauer parameters", "of": {"nucleus": "197Au"}, "method": {"name": "r²SCAN+rVV10", "program": "dft", "known_error": "Those of linear gold(I) were 11 to 38% too small, and those of square-planar gold(III) up to 1.9 mm/s off, most of all where the measured one is near zero."}, "notes": ["Spin–orbit coupling is left out, which can move the gradients at and beside Au. In our tests it moved some heavy elements' by next to nothing, and Bi's in Bi₂Se₃ by over half.", "The line was fitted to shifts from −1.47 to +2.45 mm/s, so one outside that range may be further off.", "The remaining notes are on the crystal's structure and ground state.", "In our tests on compounds of Rh, Ir, Pd, Pt or Au with oxygen or a halogen, the gap in r²SCAN+rVV10 was typically 30 to 50% narrower than HSE06's, which may itself be too wide."], "values": {"sites": {"Au": {"isomer_shift_mm_per_s": null, "quadrupole_splitting_mm_per_s": -0.26, "Vzz_1e21_V_per_m2": -2.46, "asymmetry": 0.21, "Vzz_axis": "at 70° to its shortest bond (to Rb)"}}}, "structure": {"cell": {"a": 7.616, "b": 4.762, "c": 13.471}, "sites": [["Rb", "4c", 0.1427, 0.25, 0.2375], ["Rb", "4c", 0.1812, 0.25, 0.5318], ["Au", "4c", 0.1197, 0.25, 0.8731], ["F", "4c", 0.4206, 0.25, 0.1091]], "relaxed_in": "r²SCAN+rVV10", "starting_structure": "a calculated one from the Alexandria database"}, "ground_state": {"method": "r²SCAN+rVV10", "program": "dft", "energy_above_hull_meV_per_atom": 77, "magnetic_order": "none"}, "notes_on_the_results": {"notes": ["The parameters are for atoms at rest. Velocities are for the γ ray of 77.3 keV. The splitting has the sign of eQVzz, for the ground level's tabulated quadrupole moment Q of +547 mb (Stone, IAEA, INDC(NDS)-0833, 2021).", "At Au the isomer shift comes out as +8.42 mm/s.", "By Löwdin's projections in the DFT code, Au's d orbitals hold 9.96 electrons, and dxy + dx²−y² − (dxz + dyz)/2 − dz² is 0.00, with z along the axis of Vzz. These counts move charge from anions to cations, so they compare only between sites with like neighbours, and to about 0.03 electron. A positive imbalance makes Vzz more positive, but uneven p orbitals, which aren't counted, often outweigh it.", "The isomer shift is against a source in Pt, from the density at the nucleus by a straight line that is fitted to the measured shifts of 12 sites. It misses those by nearly a fifth of their range, so the shift isn't given as a value."]}, "run_times": {"this_property": ["r²SCAN+rVV10 single point with electric field gradients (16 atoms, 108 k-points): 50 s on 4 vCPUs (Intel Xeon).", "r²SCAN+rVV10 single point (16 atoms, 108 k-points): 22 s on 16 vCPUs (Intel Xeon).", "Together these used 9.2 vCPU-minutes."]}}